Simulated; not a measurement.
{"formula": "C9H16Cl2NO8Pr", "space_group": "P-1", "property": "Bader charges", "method": {"name": "r²SCAN+rVV10, with Bader's analysis of the density", "program": "our DFT code", "known_error": "In our tests on ten compounds of lanthanides with 4f in the core, our DFT code's charge on the lanthanide was 0.03 to 0.08 e higher than VASP's, and no other element's differed by more."}, "notes": ["Sites are numbered by element in the order of the structure's list, and are given only where an element's atoms differ by 0.05 e or more.", "A Bader charge is not an oxidation state: in a salt it's usually smaller, and in an alloy it also counts how the atoms share the space.", "Our own script averages the atoms' charges, and gives any maximum of the density on a bond between two like atoms of a non-metal or metalloid to those atoms.", "The remaining notes are on the crystal's structure and ground state.", "Pr is calculated as trivalent, with its 4f electrons held in the core, so their moment and levels are left out. Its PAW file is pslibrary's, regenerated with an added f projector that was set by agreement with VASP.", "Pr's filled 4f level can really lie above the anions' bands, and narrow the gap greatly.", "The gap in r²SCAN+rVV10 is usually too narrow, unless a real 4f level lies inside it."], "structure": {"cell": {"a": 7.085, "b": 9.849, "c": 12.046, "alpha": 98.24, "beta": 104, "gamma": 110.04}, "sites": [["N", "2i", 0.1924, 0.4025, 0.298], ["H", "2i", 0.0485, 0.7844, 0.1252], ["H", "2i", 0.1507, 0.2198, 0.3715], ["H", "2i", 0.1376, 0.1249, 0.6584], ["H", "2i", 0.1597, 0.8639, 0.26], ["H", "2i", 0.1906, 0.3902, 0.125], ["H", "2i", 0.2124, 0.3687, 0.5719], ["H", "2i", 0.2134, 0.1198, 0.2158], ["H", "2i", 0.2329, 0.5907, 0.2335], ["H", "2i", 0.2556, 0.2851, 0.7426], ["H", "2i", 0.2865, 0.6404, 0.602], ["H", "2i", 0.303, 0.7549, 0.4297], ["H", "2i", 0.3197, 0.5674, -0.0067], ["H", "2i", 0.3194, 0.9592, 0.5992], ["H", "2i", 0.4419, 0.2829, 0.2406], ["H", "2i", 0.4926, 0.5664, 0.1028], ["H", "2i", 0.4608, 0.0431, 0.3603], ["Pr", "2i", 0.4816, 0.1094, 0.8694], ["C", "2i", 0.0874, 0.7897, 0.8744], ["C", "2i", 0.1497, 0.3118, 0.1787], ["C", "2i", 0.1848, 0.3379, 0.3894], ["C", "2i", 0.2195, 0.422, 0.4996], ["C", "2i", 0.2331, 0.5491, 0.3119], ["C", "2i", 0.2627, 0.5736, 0.5161], ["C", "2i", 0.2802, 0.2173, 0.1827], ["C", "2i", 0.2712, 0.6376, 0.4211], ["C", "2i", 0.3027, 0.1645, 0.0646], ["O", "2i", 0.156, 0.8887, 0.8225], ["O", "2i", 0.1844, 0.7667, 0.966], ["O", "2i", 0.1829, 0.8229, 0.188], ["O", "2i", 0.2317, 0.2018, 0.9738], ["O", "2i", 0.2747, 0.1925, 0.7152], ["O", "2i", 0.3861, 0.6085, 0.079], ["O", "2i", 0.4095, 0.083, 0.0638], ["O", "2i", 0.4166, 0.9478, 0.6669], ["Cl", "2i", 0.1974, 0.9955, 0.4268], ["Cl", "2i", 0.2607, 0.491, 0.8056]], "relaxed_in": "r²SCAN+rVV10", "starting_structure": "a measured one from the Crystallography Open Database"}, "values": {"mean_charges_e": {"N": -1.33, "H": 0.37, "Pr": 2.38, "C": 0.53, "O": -1.27, "Cl": -0.75}, "charges_of_unlike_sites_e": {"H1": 0.64, "H2": 0.18, "H3": 0.62, "H4": 0.61, "H5": 0.12, "H6": 0.12, "H7": 0.08, "H8": 0.17, "H9": 0.61, "H10": 0.11, "H11": 0.12, "H12": 0.62, "H13": 0.61, "H14": 0.09, "H15": 0.61, "H16": 0.6, "C1": 1.8, "C2": 0.31, "C3": 0.44, "C4": 0.02, "C5": 0.47, "C6": -0.02, "C7": -0.02, "C8": 0.03, "C9": 1.71, "O1": -1.29, "O2": -1.28, "O3": -1.26, "O4": -1.28, "O5": -1.27, "O6": -1.26, "O7": -1.32, "O8": -1.24}, "mean_basin_volumes_Å3": {"N": 11.2, "H": 3.8, "Pr": 16.4, "C": 8.9, "O": 16.7, "Cl": 33.4}}, "ground_state": {"method": "r²SCAN+rVV10", "program": "our DFT code", "energy_above_hull_meV_per_atom": 125, "magnetic_order_without_4f_moments": "none"}, "run_times": {"this_property": ["Our DFT code, r²SCAN+rVV10 single point with Bader charges (74 atoms, 64 k-points): 70 s on 16 vCPUs (AMD EPYC)."]}}